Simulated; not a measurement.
{"property": "XPS core-level shifts at a defect", "host": "monoclinic HfO₂", "formula": "HfO2", "space_group": "P2_1/c", "defect": "La on a site of Hf next to S on a site of O", "symbol": "La_Hf–S_O(+1)", "charge": 1, "series": ["Core-level shifts of S in monoclinic HfO₂", "Core-level shifts of the host's atoms around a guest on a site of Hf next to S on a site of O in monoclinic HfO₂"], "method": "Every value is calculated by DFT, and not measured, in the plane-wave PAW program VASP 6.6.1. The cell has 144 sites, on a lattice from r²SCAN in our DFT code, with one mean-value k-point, a cutoff of 410 eV and the PAW files Hf_sv_GW, La, O and S_GW. The start is the lowest state of this charge in an earlier search of many sites, shapes and spins, in r²SCAN and HSE06. Its relaxation is in the meta-GGA r²SCAN, as a closed shell. That state's bonds, charges and core levels are used to choose at most three atoms, within 5.5 Å of the defect. On that structure, r²SCAN, the screened hybrid HSE06 and the GGA PBEsol give each one's binding energy as the difference of two total energies (ΔSCF), without and with a whole core hole. Its electron leaves the cell, the valence electrons relax, and the atoms and the other core electrons are held. The hole has no spin, and there is no spin–orbit coupling. Such an energy holds a constant of the PAW file, so only its shift is given, from a reference in the same supercell. Our own code aligns each cell with the perfect one by its far atoms' core levels, and takes out the potential of a charged defect's images, as Kumagai and Oba's point charges (Phys. Rev. B 89, 195205) in the crystal's calculated static permittivity. Bader charges are from critic2, with the smooth valence density summed in the whole density's basins, so they can differ from all-electron ones. The warm-ups start from neutral atoms' density, which in a charged cell draws a harmless warning from VASP's mixer (BRMIX).", "definitions": "A positive shift is to a higher binding energy. It's that between two peaks of one sample, with one Fermi level, in the limit of few defects. A defect that moves the Fermi level also moves all the peaks together, which isn't counted. A charged defect's own potential is counted, with no screening by free carriers or by a nearby defect of the other sign. The initial-state part is from the Kohn–Sham core level in the ground state, and the screening part is the rest, which is negative where the electrons screen the hole better than at the reference. The final state is the one that an SCF with a closed shell reached, and there are no satellites, widths or intensities. Few atoms lie beside a dilute defect, so a shift doesn't show that its peak could be seen. A small v is a vacancy.", "lab_check": "This method missed its lab check, whose mark was a mean miss of 25%. On 36 shifts of a host's atom with one or two known bonds changed, r²SCAN's mean miss was 0.63 eV, or 56% of the measured shifts' mean size (59% in HSE06 and 52% in PBEsol). Of the 34 that were measured at 0.3 eV or more, it gave 33 the right sign and 1 almost no shift, but it gave the smaller shift of Si–H in silicon the wrong sign. All are lines of O, C, Si, Ge or As, so no metal's line was checked, and none was measured at a lone defect in a bulk crystal. They are of the same bond at a surface, at an interface or in a film, where its strain, screening and charge differ. Our shift was too large in 13 of the 14 where our defect was charged (mostly O–H), and too small in 15 of the 22 where it was neutral. On 6 shifts between two forms of a guest, mostly in heavily doped or implanted samples, r²SCAN's mean miss was 2.55 eV (89%), with every sign right. Most of that miss is from two shifts in SiO₂ between forms of opposite charge, which it made about 2.5 times too large.", "known_error": "In our tests in r²SCAN, a cell about twice as large moved 35 shifts at 16 charged defects by a mean 0.02 eV (1.5% of their mean size) and at most 0.08, and 12 shifts at 6 neutral ones by a mean 0.04 eV (6%) and at most 0.15, at a deep defect in silicon. A cutoff of 600 eV with harder PAW files for the light elements moved 20 shifts by a mean 0.01 eV (0.7%). Like atoms' core levels in the perfect cells differ by up to 0.04 eV, and mostly by under 0.01, so a shift of under 0.1 eV means little. Searching 61 defects again, with three times the random moves, found a lower state at 7 of their 183 stable charges (4%).", "notes": ["La's own line isn't given, as charge that falls into its 4f shell splits that line.", "In our tests on a few gas molecules, the frozen core of this PAW file for S made S 2p shifts about 6% larger than all-electron ΔSCF's in PySCF.", "In our tests on a few gas molecules, this PAW file for Hf, with its frozen core, made Hf 4f shifts from the HfO₂ molecule's line about 0.3 eV (19%) larger than all-electron ΔSCF's in PySCF."], "lines": [{"line": "S 2p", "atom": "S2", "which": "the defect's own S", "neighbours_in_r²SCAN": "1 O at 1.72 Å, 4 Hf at 2.52 to 3.31 Å and 1 La at 3.23 Å", "Bader_charge_in_r²SCAN_e": -0.15, "against": "the line of S_O(0) in the same crystal", "shift_eV": {"r²SCAN": 2.99, "HSE06": 3.15, "PBEsol": 2.82}, "agreement_between_methods": "The three methods agree on the sign. They span 0.33 eV, or 11% of their mean size.", "parts_in_r²SCAN_eV": {"initial_state": 2.96, "screening": 0.03}, "alignment_and_images_included_in_r²SCAN_eV": 0.27, "reference_sites_in_r²SCAN": [{"neighbours": "5 Hf at 2.37 to 3.18 Å and 8 O at 2.68 to 3.00 Å", "Bader_charge_e": -1.11}]}, {"line": "Hf 4f", "atom": "Hf7", "which": "the Hf whose bonds the defect changes most, or one of several such, which is on or near a site of its own, 2.3 Å from the nearest part of the defect", "neighbours_in_r²SCAN": "6 O at 2.03 to 2.26 Å and 1 S at 2.52 Å", "Bader_charge_in_r²SCAN_e": 2.54, "against": "the line of Hf in the perfect crystal", "shift_eV": {"r²SCAN": 0.22, "HSE06": 0.26, "PBEsol": 0.19}, "agreement_between_methods": "The three methods agree on the sign. They span 0.07 eV, or 31% of their mean size.", "parts_in_r²SCAN_eV": {"initial_state": 0.38, "screening": -0.16}, "alignment_and_images_included_in_r²SCAN_eV": 0.34, "reference_sites_in_r²SCAN": [{"neighbours": "7 O at 2.04 to 2.25 Å", "Bader_charge_e": 2.65}]}, {"line": "O 1s", "atom": "O4", "which": "the O whose bonds the defect changes most, or one of several such, which is on or near a site of its own, 2.2 Å from the nearest part of the defect", "neighbours_in_r²SCAN": "2 Hf at 1.98 to 2.12 Å and 1 La at 2.24 Å", "Bader_charge_in_r²SCAN_e": -1.29, "against": "the line of O on the same kind of site in the perfect crystal", "shift_eV": {"r²SCAN": -0.21, "HSE06": -0.22, "PBEsol": -0.2}, "shift_from_the_mean_line_of_all_its_sites_eV": {"r²SCAN": -0.46, "HSE06": -0.48, "PBEsol": -0.43}, "agreement_between_methods": "The three methods agree on the sign. They span 0.02 eV, or 10% of their mean size.", "parts_in_r²SCAN_eV": {"initial_state": -0.16, "screening": -0.05}, "alignment_and_images_included_in_r²SCAN_eV": 0.34, "reference_sites_in_r²SCAN": [{"share": 0.5, "neighbours": "4 Hf at 2.14 to 2.25 Å", "Bader_charge_e": -1.35, "shift_from_the_mean_eV": 0.24}, {"is_this_atom's": true, "share": 0.5, "neighbours": "3 Hf at 2.04 to 2.14 Å", "Bader_charge_e": -1.29, "shift_from_the_mean_eV": -0.24}]}], "structure_in_r²SCAN": {"shape": "One La lies on a 7-fold site of Hf, with 6 O at 2.24 to 2.43 Å and 1 S at 3.23 Å. One S lies between the sites, with 1 O at 1.72 Å and 3 Hf at 2.52 to 2.63 Å. A 3-fold site of O is empty, 2.19 Å from the La and 1.31 Å from the S. Those two atoms are 3.23 Å apart. The empty site of O is of kind 2 of 2, which has 3 Hf at 2.04 to 2.14 Å in the perfect crystal.", "largest_force_eV_per_Å": 0.03, "triplet_above_the_closed_shell_at_this_structure_and_k_point_eV": 2.73, "nearest_and_most_shifted_atoms": {"columns": "atom, x, y and z (Å from the defect's middle), Bader charge (e), and initial-state shift (eV; Hf 4f, O 1s and S 2p) from its own site in the perfect crystal, or for one of the defect's own atoms from its reference", "rows": ["La1 -0.400 -0.363 -1.702 +2.12 –", "S2 0.114 -0.021 1.467 -0.15 +2.96", "O3 -0.041 1.176 2.692 -1.18 +2.62", "O4 0.724 1.458 -2.348 -1.29 -0.16", "O5 1.571 -1.323 -1.246 -1.29 +0.05", "O6 -1.227 -1.863 -3.197 -1.34 +0.01", "Hf7 -1.089 2.127 0.935 +2.54 +0.38", "O8 -1.645 -1.923 -0.369 -1.34 +0.09", "Hf9 2.363 -0.802 0.563 +2.55 +0.21", "O10 -1.660 0.846 -3.394 -1.34 -0.10", "O11 -2.072 0.991 -0.566 -1.35 +0.13", "O12 0.944 -2.330 1.125 -1.28 +0.28", "Hf13 -1.402 -0.366 3.585 +2.62 +0.37", "O14 0.825 2.907 1.138 -1.31 +0.37", "O15 0.367 -1.395 3.849 -1.28 +0.23", "O16 -2.498 0.810 2.012 -1.35 +0.19", "Hf17 1.692 2.380 3.104 +2.64 +0.39", "O18 3.235 -1.774 2.170 -1.34 +0.47", "O19 -1.565 3.481 -0.497 -1.34 +0.40", "O20 -1.993 3.471 2.158 -1.33 +0.65", "O21 3.160 3.447 2.124 -1.34 +0.39"]}, "references": {"S_O(0)": "One S lies 0.70 Å from a 3-fold site of O, with 4 Hf at 2.37 to 3.05 Å and 8 O at 2.68 to 3.00 Å. The site of O that holds S is of kind 2 of 2, which has 3 Hf at 2.04 to 2.14 Å in the perfect crystal."}, "primitive_cell_Å": ["5.1136 0.0000 -0.0068", "0.0000 5.1816 0.0000", "-0.8647 0.0000 5.2237"], "supercell_matrix": [[-1, 2, -1], [1, 2, 1], [2, -1, -1]], "nearest_image_Å": 12.4}, "run_times": ["r²SCAN relaxation in VASP, with core levels and a triplet's single point, 2 runs (144 atoms): 564 to 1,571 s each on 16 vCPUs (AMD EPYC).", "r²SCAN relaxation of the perfect cell in VASP, with core levels and Bader charges (144 atoms): 341 s on 16 vCPUs (AMD EPYC).", "r²SCAN single point in VASP, and its Bader charges in critic2, 3 runs (144 atoms): 274 to 348 s each on 16 vCPUs (AMD EPYC, Intel Xeon).", "r²SCAN single points without a core hole and with each, in VASP, from a semilocal warm-up, 4 runs (144 atoms): 305 to 1,159 s each on 16 vCPUs (AMD EPYC, Intel Xeon).", "HSE06 single point without a core hole, in VASP, from a semilocal warm-up, 3 runs (144 atoms): 1,096 to 1,598 s each on 16 vCPUs (Intel Xeon).", "HSE06 single point with a core hole, in VASP, from a semilocal warm-up, 7 runs (144 atoms): 1,254 to 2,178 s each on 16 vCPUs (AMD EPYC, Intel Xeon).", "PBEsol single points without a core hole and with each, in VASP, from a semilocal warm-up, 4 runs (144 atoms): 185 to 892 s each on 16 vCPUs (AMD EPYC).", "PBEsol single point without a core hole, in VASP, from a semilocal warm-up (144 atoms): 222 s on 16 vCPUs (AMD EPYC)."]}